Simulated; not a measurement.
{"fragment": "SiH2CH3", "formula": "SiCH5", "covered_by": "Ni*, 18 in the cell, or 15.6 a nm²", "face": "NiSi₂(111)", "about": "Part of a network of reactions for the thermal atomic layer deposition of NiSi2 on itself. The slab was cut from the crystal at rev-vdW-DF2's lattice (a = 5.437 Å), and is 10.9 Å thick, with its lowest 50% of atoms held and Si outermost. In rev-vdW-DF2 it had the lowest surface energy of 18 endings of 9 low-index faces that aren't polar, each in its smallest cell, at chemical potentials midway between those of the film's equilibria with its two neighbouring solids. In rev-vdW-DF2's tests of this slab with Cl, CO and an adatom, a finer k-mesh than the energies' moved an energy of adsorption by up to 0.02 eV (2.5%), a wider cell (where the site was the same) by 0.009 eV (1.1%), and more held layers by 0.01 eV (1.2%), where the percentages are of those energies' mean size.", "method": "Plane-wave PAW DFT in our DFT code. rev-vdW-DF2 made the structures and vibrations, from starts that learned potentials proposed, and r²SCAN+rVV10, optB88-vdW and RPBE are single points on those structures. optB88-vdW is close kin to rev-vdW-DF2, so their agreement shows little. RPBE has no dispersion, so it binds large fragments too weakly, to the slab and to each other. A star marks what is adsorbed. Energies are electronic, with no zero-point energy unless they say so. PET-MAD ran with D3 dispersion. The slab is Ni36Si72, with its lowest 54 atoms held, in a cell of 1.15 nm² by 30 Å, with a dipole correction. Its k-mesh is 2×2 shifted for structures and 3×3 shifted for energies, which are extrapolated from a Gaussian smearing of 0.2 eV. Each energy had a search for lower electronic states. rev-vdW-DF2's also tested for a magnet, and the other methods have spin only where it found one. But r²SCAN+rVV10, which favours magnets, was tried with spin on this layer in any case. In a bond or a structure the slab's atoms are marked (s) and the layer's (l), and z is from the slab's highest atom under the layer alone. Atoms count as bonded within 1.22 times the sum of their covalent radii plus 0.1 Å, and hollows of different stacking aren't told apart. Wavenumbers are with the slab held still, so by the reduced mass the stretch of a bond to one of its atoms is too low, by up to about half where that atom is much the lighter. The layer is held still too, so the stretch of a heavy atom's bond to one of its light atoms can be several times too low. The layer serves as the surface. Its atoms stay near their places in the lowest arrangement found in which all touch the slab, and none of the slab's moves by over about 1.8 Å. Each energy is taken against that layer alone. Whatever the equation names is added to the whole layer. Whether such a layer would form, or last at a process's temperature, isn't tested here.", "the_layer_alone_in_rev-vdW-DF2": {"copies_by_their_bonds": {"Ni to 3 Ni and 4 Si": 9, "Ni to 1 Ni and 3 Si": 9}, "contacts_of_bonding_length_between_copies": {"Ni–Ni": 27}, "it_rebuilds_the_face": "It moves atoms of the slab by up to about 1.4 Å."}, "known_errors": ["Against 9 binding energies of H, O and small molecules on Ru, Rh and Ir, derived from measurements, the mean absolute error was 0.33 eV (29% of the mean size) in rev-vdW-DF2, 0.49 (43%) in r²SCAN+rVV10, 0.33 (29%) in optB88-vdW and 0.29 (25%) in RPBE. In rev-vdW-DF2, all of them were too strong. RPBE's error is mostly that of NH₃ and two alkanes, which it binds too weakly or not at all. In rev-vdW-DF2, 7 differences between them of over 0.2 eV (0.61 on average) were 25% off, and 100% had the right sign. So rev-vdW-DF2 missed our pass mark (0.2 eV and 25%, with differences under 50% off and 85% right in sign). Trends between faces are barely tested. No measured case had a halogen, a precursor or a large ligand, or was on Mo or a compound.", "That check is of clean faces. Among spectators only two values were checked, water's binding among O on Ru and CO's barrier to burning among O on Rh (with 0.44 of a layer, against the measured 0.5), and the mean absolute error was 0.18 eV (20% of the mean size) in rev-vdW-DF2, 0.33 (37%) in r²SCAN+rVV10, 0.18 (21%) in optB88-vdW and 0.27 (30%) in RPBE. These are too few for a pass.", "A lower arrangement may exist. A fragment that is no step's reactant has seldom had such a start.", "Of 161 random states and tops on covered faces, a search twice as long from another seed found one lower by over 0.1 eV for 29 (18%), by 1.12 eV at most, and only a higher one for 25. It found one for 1 of the 2 that had none.", "In 14 random cases with no spin in the narrower cells, VASP's r²SCAN+rVV10 gave the saddles' heights over their two ends within 0.008 eV of this program's on average (1.0% of their mean size), and 0.04 eV at worst."], "search": "The learned potential PET-MAD relaxed 40 starts, and then 16 changes to the lowest. Another learned potential relaxed the lowest again, with more starts. DFT relaxed 3 of the proposed structures.", "reaction": "CH4(g) + SiH4(g) → SiH2CH3* + 1.5 H2(g)", "its_energy_eV": {"covered": {"rev-vdW-DF2": -1.49, "r²SCAN+rVV10": -1.91, "optB88-vdW": -1.18, "RPBE": -0.58, "range": "1.33 eV, 103% of their mean size (0.73 eV without RPBE)", "signs": "agree"}, "clean": {"rev-vdW-DF2": -0.49, "r²SCAN+rVV10": -0.58, "optB88-vdW": -0.53, "RPBE": 0.07}}, "rise_from_the_clean_face_eV": {"rev-vdW-DF2": -0.99, "r²SCAN+rVV10": -1.33, "optB88-vdW": -0.65, "RPBE": -0.65, "range": "0.68 eV, 75% of their mean size (0.68 eV without RPBE)", "signs": "agree"}, "in_rev-vdW-DF2": {"bonded": "Si to 4 Ni; H to 1 Ni (×2)", "bonded_on_the_clean_face": "Si to 1 Si", "bonds_to_the_slab_Å": {"Si5–Ni(l)": [2.32, 2.33, 2.33, 2.48], "H6–Ni(l)": [1.65], "H7–Ni(l)": [1.65]}, "own_bonds_Å": {"C1–H2": 1.1, "C1–H3": 1.1, "C1–H4": 1.14, "C1–Si5": 1.9, "Si5–H6": 1.64, "Si5–H7": 1.65}, "bader_charge_e": 0.13, "bader_charges_e": {"C1": -0.73, "H2": 0.05, "H3": 0.05, "H4": -0.0, "Si5": 1.85, "H6": -0.54, "H7": -0.54}, "work_function_eV": {"the_layer_alone": 4.96, "with_it": 4.51}, "wavenumbers_cm-1": "121 144 215 231 235 282 520 595 655 745 790 1133 1204 1297 1302 1427 1463 1468 2535 2967 3037", "structure_Å": "C1 0.00 0.00 2.85; H2 -0.91 -0.03 3.47; H3 0.90 -0.04 3.48; H4 0.01 1.06 2.42; Si5 0.00 -1.49 1.66; H6 1.26 -2.39 2.18; H7 -1.27 -2.39 2.18; Ni(l) 0.00 -1.38 -0.66; Ni(l) 1.84 -2.49 0.64; Ni(l) 0.00 0.76 0.61; Ni(l) -1.84 -2.49 0.64"}, "run_times": ["a search for a fragment's layers with the learned potential PET-MAD (135 atoms): 3,081 s on 16 vCPUs (AMD EPYC).", "anneals by molecular dynamics, and relaxations with a learned potential, and not DFT (126 atoms): 50 s on one shared H100.", "relaxations with a learned potential, and not DFT, 2 runs (126 to 133 atoms): 1 to 18 s each on one shared H100.", "rev-vdW-DF2 relaxation of a slab in our DFT code, 6 runs (126 to 133 atoms): 81 to 384 s each on 16 vCPUs (AMD EPYC, Intel Xeon).", "rev-vdW-DF2 single point on a slab in our DFT code, with a search for lower electronic states, 4 runs (126 to 133 atoms): 41 to 1,345 s each on 16 vCPUs (AMD EPYC, Intel Xeon).", "a search for a fragment's poses with the learned potential PET-MAD (133 atoms): 416 s on 16 vCPUs (Intel Xeon).", "r²SCAN+rVV10 single point on a slab in our DFT code, with a search for lower electronic states, 2 runs (126 to 133 atoms): 452 to 491 s each on 16 vCPUs (Intel Xeon).", "optB88-vdW single point on a slab in our DFT code, with a search for lower electronic states, 2 runs (126 to 133 atoms): 102 to 110 s each on 16 vCPUs (Intel Xeon).", "RPBE single point on a slab in our DFT code, with a search for lower electronic states, 2 runs (126 to 133 atoms): 60 to 63 s each on 16 vCPUs (AMD EPYC).", "r²SCAN+rVV10 single point on a slab in our DFT code, with a search for lower electronic states, 2 runs (126 to 133 atoms): 318 to 729 s each on 32 vCPUs (AMD EPYC, Intel Xeon).", "rev-vdW-DF2 force constants of an adsorbate by finite differences in our DFT code, 2 runs (133 atoms): 446 to 656 s each on 16 vCPUs (AMD EPYC)."]}